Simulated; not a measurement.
{"formula": "KScVCl6", "space_group": "P-31c", "property": "magnetic ground state among collinear orders", "method": {"name": "r²SCAN+U+rVV10 (U = 1 eV on V)", "program": "dft", "known_error": "On oxides and halides with a U in our tests, it told rightly whether a magnet has a net moment or is an antiferromagnet in 158 of 184, missed measured ordered moments by 0.3 μB on average, and gave an order to 10 of 11 that really have none. Its competing phases and elements may have used any of our builds. Put on one zero, their energies agreed within 0.13 meV per atom in nine of ten, but about one magnetic run in fifty ended in another state."}, "notes": ["The moments are spins alone, and a site's is that within a sphere whose radius is about 0.4 of its atom's shortest bond.", "In our tests on five chlorides and bromides, the gap in r²SCAN with a U was up to 1.5 eV too narrow."], "caution": "Some of these results are doubtful; see the notes after them.", "structure": {"cell": {"a": 6.425, "c": 13.624}, "sites": [["K", "2b", 0, 0, 0], ["Sc", "2c", "1/3", "2/3", 0.25], ["V", "2d", "2/3", "1/3", 0.25], ["Cl", "12i", -0.0003, 0.3653, 0.6455]], "relaxed_in": "r²SCAN+U+rVV10 (U = 1 eV on V)", "starting_structure": "a calculated one from the Alexandria database"}, "values": {"magnetic_order": "ferromagnetic", "kind_of_order_is_decided_in_this_method": false, "net_moment_μB_per_formula_unit": 3.0, "magnetisation_T": 0.14, "site_moments_μB": {"V": 2.49}, "list_of_orders": [{"order": "spins opposed in none of the V–V pairs at 6.42 Å and all at 7.76 Å", "energy_meV_per_magnetic_atom": 0.0}, {"order": "spins opposed in none of the V–V pairs at 6.42 Å and half at 7.76 Å", "energy_meV_per_magnetic_atom": 0.0}, {"order": "parallel spins", "energy_meV_per_magnetic_atom": 0}, {"order": "spins opposed in 2/3 of the V–V pairs at 6.42 Å and 1/3 at 7.76 Å", "energy_meV_per_magnetic_atom": 0.3}]}, "ground_state": {"method": "r²SCAN+U+rVV10", "program": "dft", "energy_above_hull_meV_per_atom": 6}, "notes_on_the_results": {"notes": ["By their coarse meshes of k-points, the list's energies can be several meV off.", "The lowest orders that were compared lie within 1 meV per magnetic atom of each other, so in this method the crystal would order only below about 10 K, if at all, unless other pairs of spins couple more strongly.", "The magnetic order is undecided, since the lowest states are too close to rank with confidence. One of them has opposed spins and no net moment, and the values are for another.", "This is the lowest state found from seven collinear starts. The list's distances and energies, per V, are from rougher runs with fewer k-points, on the structure relaxed from parallel spins. With the full k-points, and relaxed only where that promised a gain, the best other state lies within 0.1 meV per V of it. The list leaves out further states, from +0.3 up."]}}